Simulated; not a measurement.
{"formula": "RbMnThSe3", "space_group": "Cmcm", "property": "magnetic ground state among collinear orders", "method": {"name": "r²SCAN+rVV10", "program": "dft", "known_error": "On metals of V to Ni other than oxides and halides in our tests, it told rightly whether a magnet has a net moment or is an antiferromagnet in 82 of 96, made strong magnets' net moments 14% too large on average, and gave moments to 13 of 22 that have no magnetic order. Its competing phases and elements may have used any of our builds. Put on one zero, their energies agreed within 0.13 meV per atom in nine of ten, but about one magnetic run in fifty ended in another state."}, "notes": ["The moments are spins alone, and a site's is that within a sphere whose radius is about 0.4 of its atom's shortest bond.", "The values with spin–orbit coupling rest on a further run, with no atom moved and the spins started along c. All the others leave it out.", "Without a U, r²SCAN+rVV10 can turn an insulating sulfide or selenide with moments into a metal, as r²SCAN did GaV₄S₈ in our tests, though most such metals had no gap in HSE06 either.", "r²SCAN+rVV10 can give a metal moments that are too large, or that the real one lacks, and can choose the wrong order."], "caution": "Some of these results are doubtful; see the notes after them.", "values": {"magnetic_order": "ferromagnetic", "kind_of_order_is_decided_in_this_method": false, "net_moment_μB_per_formula_unit": 4.0, "magnetisation_T": 0.27, "site_moments_μB": {"Mn": 3.85, "Th": -0.09}, "spin_polarisation_at_fermi_level_percent": -100, "whole_band_gap_of_the_insulating_spin_eV": 1.98, "with_spin_orbit": {"sizes_of_spin_moments_μB": {"Mn": 3.85}, "net_spin_moment_μB_per_formula_unit": 4.0}, "without_it_on_the_same_k_points": {"sizes_of_spin_moments_μB": {"Mn": 3.85}, "net_spin_moment_μB_per_formula_unit": 4.0}, "list_of_orders": [{"order": "parallel spins", "energy_meV_per_magnetic_atom": 0}, {"order": "spins opposed in none of the Mn–Mn pairs at 4.26 Å, none at 5.63 Å and all at 7.76 Å", "energy_meV_per_magnetic_atom": 0.8}, {"order": "spins opposed in none of the Mn–Mn pairs at 4.26 Å, half at 5.63 Å and half at 7.76 Å", "energy_meV_per_magnetic_atom": 57}, {"order": "spins opposed in none of the Mn–Mn pairs at 4.26 Å, half at 5.63 Å and none at 7.76 Å", "energy_meV_per_magnetic_atom": 57}, {"order": "spins opposed in all of the Mn–Mn pairs at 4.26 Å, all at 5.63 Å and half at 7.76 Å", "energy_meV_per_magnetic_atom": 104}]}, "structure": {"cell": {"a": 4.255, "b": 14.92, "c": 11.062}, "sites": [["Rb", "4c", 0, 0.2593, 0.25], ["Mn", "4c", 0, 0.5349, 0.25], ["Th", "4a", 0, 0, 0], ["Se", "4c", 0, 0.9389, 0.25], ["Se", "8f", 0, 0.3714, 0.5621]], "relaxed_in": "r²SCAN+rVV10", "starting_structure": "a calculated one from the Open Quantum Materials Database"}, "ground_state": {"method": "r²SCAN+rVV10", "program": "dft", "energy_above_hull_meV_per_atom": 62}, "notes_on_the_results": {"notes": ["By their coarse meshes of k-points, the list's energies can be several meV off.", "The polarisation is averaged over about 0.1 eV, and is negative since it favours the minority spin.", "The magnetic order is undecided, since the lowest states are too close to rank with confidence. One of them has opposed spins and no net moment, and the values are for another.", "This is the lowest state found from ten collinear starts. The list's distances and energies, per Mn, are from rougher runs with fewer k-points, on the structure relaxed from parallel spins. With the full k-points, and relaxed only where that promised a gain, the best other state lies 1.5 meV per Mn higher. The list leaves out further states, from +60 up.", "It is a half-metal, with its gap in the majority spin."]}}